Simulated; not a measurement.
{"material": "amorphous SiO₂/largely crystalline HfO₂ with an oxide layer of 75% Sn and 25% Ca", "family": "dipole layers between amorphous silica and largely crystalline hafnia", "design": {"dopant": "Ca", "codopant": "Sn", "share": 75}, "added_cations_1e14_per_cm2": {"Ca": 1.81, "Sn": 5.44}, "method": "Learned potentials made this structure. NEP89 quenched the two films, and PET-MAD relaxed them, and then, with every mass set to 25 u, melted the middle of the stack at 5000 K, held it at 3200 K for 4.5 ps, cooled it to 1400 K in 9 ps and then to 100 K, and relaxed it. r²SCAN at 500 eV (PAW, Γ point, dipole correction) then relaxed it for up to 12 steps, towards 0.12 eV/Å. Atoms tagged 0 stayed where the potentials put them, and those tagged 2 moved as one body. The undoped stacks' and crystalline oxides' values were calculated beforehand in the DFT code, with the same PAW files. A threshold shift is the vacuum step of a blank, which is the same stack with a layer of HfO₂, less this stack's.", "check_against_measurements": "This method missed its check: for six elements, differences between mean shifts were 0.32 V off, where 0.25 was allowed and predicting no change gives 0.44. That supports a large change's direction, and not its size. The other quantities are unchecked. No measured shift was compared for Ca. No measured shift was compared for Sn.", "limits": "There is no silicon channel, gate metal or fixed charge, and the layer was put at the interface by hand. The potentials have no explicit long-range electrostatics. PET-MAD's energies favour large dipoles more than r²SCAN's do, so it probably exaggerates differences between layers. The slab's free faces can set its gap. The melt's height is fixed by an assumed volume for each oxide, which the added thickness mostly repeats.", "note": "This is one small glass. Its step scatters from glass to glass by 0.6 to 1.2 V, depending on the layer, so only the mean of many is a prediction. A state's shares are as the DFT code divides it among the atoms, and another division would give other shares.", "zero_of_the_shifts": "The blank only adds HfO₂ to HfO₂, which should shift nothing, yet its vacuum step lies 0.26 ± 0.05 V from that of the stack with no layer, for an unknown cause. So the zero of these shifts is unsure by about that much, and those from the blank were mostly more negative than the measured ones. This layer's mean shift is negative from the blank and positive from the stack with no layer, so the calculation doesn't show which way it moves a threshold.", "threshold_shift_of_all_cells_V": {"mean": -0.205, "standard_error": 0.081, "cells": 120, "mean_from_the_stack_with_no_layer": 0.043}, "r2SCAN": {"vacuum_step_hafnia_less_silica_eV": -1.276, "slab_gap_eV": 3.326, "highest_filled_state_shares": {"Si": 0.01, "O": 0.95, "Hf": 0.02, "Sn": 0.0, "Ca": 0.01}, "lowest_empty_state_shares": {"Si": 0.01, "O": 0.59, "Hf": 0.09, "Sn": 0.29, "Ca": 0.01}, "threshold_shift_V": -0.264, "largest_force_left_eV_per_angstrom": 0.095, "dopants": {"Ca": {"effective_coordination_number": 5.78, "oxygen_bond_angstrom": 2.411, "share_of_its_oxygens_on_Si": 0.73, "share_of_its_oxygens_on_Hf": 0.45}, "Sn": {"effective_coordination_number": 4.87, "oxygen_bond_angstrom": 2.022, "share_of_its_oxygens_on_Si": 0.17, "share_of_its_oxygens_on_Hf": 0.75}}, "Si_O_Si_bridges": 42, "oxygens_on_one_Si": 12, "O_O_bonds": 0}, "structure_from_the_learned_potentials": {"cell_angstrom": [10.5, 10.5, 30.0], "elements": "Si O Si O O O O Si Si Si O Si Si O O O O O Si O O O Si Si O O Si O O Si Si O Si O O O O O Si O O Si O O O O O Si Si O O O O Si Si O O O O O O Si Si O O O O Si O Si O O O Hf Hf O Hf Hf O Hf Hf O O O O O O O O O Hf Hf Hf O O O O O O O Hf Hf Hf Hf O O O O Hf O O O Hf O O Hf O O O O O Hf O O O O O Hf O O O O Hf O Hf Hf Hf Hf O O O O O Hf O O Sn Ca O O O O Ca Sn O Sn O Sn O O O O Sn O Sn O", "tags": "1111100100001101100111010101011000010011100001010010110000011100101110112221112112112111112221111212111212121111121222121121221211121111121112211111111111111111111111", "positions_angstrom": [[6.088, 6.059, 9.799], [2.133, 7.11, 18.487], [2.172, 3.719, 10.945], [3.13, 2.507, 11.329], [7.046, 0.327, 9.917], [4.228, 0.771, 6.308], [3.615, 0.023, 8.662], [0.296, 6.8, 10.342], [8.544, 1.323, 6.424], [1.654, 8.799, 6.928], [7.317, 7.693, 6.405], [6.32, 3.353, 6.46], [8.375, 4.912, 11.042], [7.962, 3.851, 9.831], [10.498, 6.438, 8.849], [7.069, 5.918, 11.113], [9.808, 5.686, 11.038], [3.289, 8.769, 6.759], [4.272, 9.977, 7.278], [3.295, 5.421, 16.58], [2.643, 0.64, 13.093], [4.123, 1.41, 17.651], [1.027, 1.058, 6.139], [6.428, 3.325, 9.413], [3.034, 5.487, 8.325], [5.884, 2.457, 10.626], [7.544, 6.204, 7.048], [10.204, 8.182, 10.768], [8.376, 9.32, 8.288], [6.14, 0.941, 11.132], [10.217, 3.93, 13.042], [3.107, 3.1, 7.434], [0.102, 6.146, 7.269], [7.594, 2.522, 5.875], [7.888, 10.376, 6.008], [8.232, 8.832, 12.37], [9.104, 5.886, 6.741], [1.35, 9.315, 8.47], [3.068, 0.926, 11.569], [9.483, 0.042, 10.508], [1.924, 6.925, 10.403], [2.081, 4.222, 7.969], [1.308, 1.248, 7.745], [0.946, 4.78, 6.962], [2.177, 1.953, 5.361], [0.937, 3.82, 11.991], [8.712, 1.345, 8.068], [5.398, 1.234, 16.656], [7.343, 9.203, 7.008], [6.665, 4.953, 6.467], [6.775, 0.944, 12.598], [1.139, 9.95, 5.881], [4.599, 0.327, 11.355], [3.239, 6.102, 9.854], [8.544, 0.18, 9.192], [5.803, 9.532, 7.4], [6.145, 2.661, 7.938], [0.892, 7.412, 6.62], [7.179, 6.339, 8.626], [9.98, 2.541, 13.837], [1.516, 3.686, 9.427], [9.601, 9.348, 11.666], [2.012, 0.276, 8.856], [4.918, 3.121, 5.623], [3.242, 4.925, 10.954], [10.025, 1.533, 5.779], [1.926, 0.489, 10.453], [7.462, 8.065, 13.609], [5.486, 4.625, 9.395], [3.613, 2.255, 6.134], [4.688, 6.912, 9.938], [1.997, 8.126, 15.51], [2.052, 9.614, 22.79], [9.058, 7.942, 23.92], [0.319, 5.506, 22.312], [9.052, 1.294, 19.122], [9.044, 2.59, 21.772], [9.097, 9.8, 16.162], [9.067, 4.516, 22.818], [3.668, 5.429, 18.464], [5.595, 8.02, 20.254], [7.308, 6.697, 24.048], [0.456, 5.665, 16.617], [7.551, 0.998, 21.47], [5.556, 1.55, 23.494], [9.817, 7.914, 15.724], [7.517, 8.932, 20.272], [2.226, 9.757, 19.044], [8.932, 1.334, 15.92], [3.716, 1.128, 21.53], [3.799, 0.215, 23.327], [7.3, 0.214, 23.339], [5.555, 7.951, 23.914], [5.5, 7.105, 18.469], [5.424, 4.397, 18.597], [0.725, 0.172, 15.434], [1.991, 1.664, 19.73], [3.81, 9.137, 24.63], [5.487, 9.66, 18.82], [9.058, 1.546, 23.51], [0.486, 0.302, 19.463], [1.688, 9.572, 14.037], [3.809, 0.534, 19.426], [3.819, 5.509, 22.31], [3.802, 6.418, 20.39], [2.057, 1.55, 23.492], [7.377, 6.313, 20.301], [2.047, 7.044, 22.114], [8.519, 2.688, 17.449], [3.822, 3.632, 21.247], [5.11, 7.382, 15.783], [3.933, 9.044, 20.701], [2.07, 2.608, 21.619], [5.569, 4.523, 22.807], [7.817, 9.591, 17.634], [0.298, 0.212, 23.337], [5.549, 7.043, 22.108], [3.808, 6.695, 24.051], [5.904, 7.988, 13.154], [0.304, 9.132, 24.639], [9.833, 6.992, 18.388], [7.184, 0.34, 19.394], [7.298, 9.135, 24.639], [0.257, 3.564, 21.18], [2.068, 4.52, 22.809], [0.309, 6.692, 24.057], [7.317, 3.576, 21.281], [7.323, 5.507, 22.31], [2.066, 4.414, 19.005], [0.054, 2.953, 17.382], [10.478, 9.658, 17.741], [5.557, 9.615, 22.778], [6.145, 8.495, 16.966], [0.263, 8.938, 20.438], [0.244, 4.989, 18.631], [9.203, 7.69, 20.16], [5.531, 2.608, 21.689], [2.054, 7.946, 23.919], [5.616, 1.507, 19.979], [0.021, 5.141, 14.126], [0.167, 1.019, 21.464], [9.061, 7.039, 22.112], [9.052, 9.61, 22.793], [2.253, 8.045, 20.274], [8.039, 6.594, 13.955], [6.767, 1.568, 17.619], [0.444, 2.11, 15.552], [5.125, 10.437, 13.839], [8.662, 4.04, 12.41], [3.419, 8.814, 13.394], [8.279, 4.082, 15.944], [7.569, 6.648, 16.931], [7.555, 2.47, 14.116], [0.848, 7.865, 17.109], [0.196, 6.096, 20.418], [6.997, 5.516, 18.458], [0.146, 9.63, 12.839], [9.006, 5.982, 15.573], [7.528, 9.042, 14.969], [5.306, 10.143, 16.186], [8.686, 4.338, 18.697], [3.038, 5.755, 13.693], [4.262, 7.214, 14.084], [2.021, 3.142, 15.099], [1.951, 5.091, 15.206], [5.645, 1.947, 15.239]]}, "structure_after_r2SCAN": {"cell_angstrom": [10.5, 10.5, 30.0], "elements": "Si O Si O O O O Si Si Si O Si Si O O O O O Si O O O Si Si O O Si O O Si Si O Si O O O O O Si O O Si O O O O O Si Si O O O O Si Si O O O O O O Si Si O O O O Si O Si O O O Hf Hf O Hf Hf O Hf Hf O O O O O O O O O Hf Hf Hf O O O O O O O Hf Hf Hf Hf O O O O Hf O O O Hf O O Hf O O O O O Hf O O O O O Hf O O O O Hf O Hf Hf Hf Hf O O O O O Hf O O Sn Ca O O O O Ca Sn O Sn O Sn O O O O Sn O Sn O", "tags": "1111100100001101100111010101011000010011100001010010110000011100101110112221112112112111112221111212111212121111121222121121221211121111121112211111111111111111111111", "positions_angstrom": [[6.092, 6.058, 9.797], [2.29, 6.921, 18.301], [2.214, 3.698, 10.896], [3.182, 2.497, 11.283], [7.045, 0.299, 9.891], [4.228, 0.771, 6.308], [3.615, 0.023, 8.662], [0.322, 6.823, 10.33], [8.544, 1.323, 6.424], [1.654, 8.799, 6.928], [7.317, 7.693, 6.405], [6.32, 3.353, 6.46], [8.397, 4.933, 11.007], [7.998, 3.894, 9.771], [10.498, 6.438, 8.849], [7.076, 5.909, 11.109], [9.817, 5.732, 11.045], [3.289, 8.769, 6.759], [4.272, 9.977, 7.278], [3.498, 5.283, 16.359], [2.647, 0.628, 13.053], [4.268, 1.308, 17.54], [1.027, 1.058, 6.139], [6.462, 3.338, 9.399], [3.034, 5.487, 8.325], [5.977, 2.47, 10.636], [7.544, 6.204, 7.048], [10.305, 8.235, 10.754], [8.376, 9.32, 8.288], [6.173, 0.935, 11.106], [10.25, 3.88, 12.943], [3.107, 3.1, 7.434], [0.102, 6.146, 7.269], [7.594, 2.522, 5.875], [7.888, 10.376, 6.008], [8.229, 8.79, 12.251], [9.104, 5.886, 6.741], [1.35, 9.315, 8.47], [3.093, 0.922, 11.538], [9.493, 0.068, 10.496], [1.947, 6.918, 10.398], [2.081, 4.222, 7.969], [1.308, 1.248, 7.745], [0.946, 4.78, 6.962], [2.177, 1.953, 5.361], [0.97, 3.783, 11.912], [8.712, 1.345, 8.068], [5.551, 1.174, 16.554], [7.343, 9.203, 7.008], [6.665, 4.953, 6.467], [6.826, 0.893, 12.561], [1.139, 9.95, 5.881], [4.627, 0.341, 11.323], [3.257, 6.102, 9.843], [8.544, 0.18, 9.192], [5.803, 9.532, 7.4], [6.145, 2.661, 7.938], [0.892, 7.412, 6.62], [7.179, 6.339, 8.626], [10.037, 2.484, 13.724], [1.522, 3.664, 9.405], [9.608, 9.362, 11.631], [2.012, 0.276, 8.856], [4.918, 3.121, 5.623], [3.27, 4.908, 10.918], [10.025, 1.533, 5.779], [1.928, 0.486, 10.451], [7.507, 7.996, 13.498], [5.498, 4.62, 9.397], [3.613, 2.255, 6.134], [4.699, 6.914, 9.925], [2.156, 8.04, 15.361], [2.236, 9.372, 22.605], [9.242, 7.701, 23.736], [0.503, 5.264, 22.127], [9.228, 1.186, 19.012], [9.232, 2.352, 21.578], [9.248, 9.698, 16.008], [9.251, 4.275, 22.633], [3.848, 5.228, 18.253], [5.783, 7.829, 20.104], [7.492, 6.456, 23.863], [0.631, 5.57, 16.438], [7.716, 0.77, 21.299], [5.74, 1.309, 23.31], [9.997, 7.822, 15.537], [7.702, 8.745, 20.094], [2.407, 9.554, 18.882], [9.079, 1.233, 15.784], [3.901, 0.911, 21.359], [3.983, -0.027, 23.142], [7.484, -0.027, 23.154], [5.739, 7.709, 23.729], [5.694, 6.956, 18.308], [5.627, 4.238, 18.315], [0.926, 0.11, 15.386], [2.162, 1.463, 19.568], [3.994, 8.895, 24.446], [5.655, 9.496, 18.662], [9.242, 1.305, 23.326], [0.67, 0.108, 19.308], [1.736, 9.51, 13.926], [3.982, 0.352, 19.265], [4.003, 5.268, 22.126], [3.978, 6.194, 20.194], [2.241, 1.309, 23.308], [7.546, 6.116, 20.122], [2.231, 6.802, 21.929], [8.661, 2.585, 17.312], [4.006, 3.41, 21.059], [5.16, 7.366, 15.691], [4.109, 8.823, 20.551], [2.256, 2.383, 21.462], [5.753, 4.282, 22.623], [7.997, 9.491, 17.487], [0.482, -0.029, 23.153], [5.733, 6.801, 21.923], [3.992, 6.454, 23.866], [5.94, 7.941, 13.098], [0.488, 8.891, 24.454], [9.997, 6.851, 18.21], [7.368, 0.18, 19.237], [7.482, 8.894, 24.454], [0.45, 3.332, 21.023], [2.252, 4.279, 22.624], [0.493, 6.45, 23.872], [7.501, 3.348, 21.1], [7.507, 5.265, 22.125], [2.247, 4.224, 18.758], [0.202, 2.859, 17.215], [10.634, 9.511, 17.589], [5.741, 9.374, 22.594], [6.303, 8.418, 16.825], [0.445, 8.726, 20.267], [0.432, 4.837, 18.416], [9.379, 7.492, 20.0], [5.716, 2.382, 21.53], [2.238, 7.704, 23.734], [5.788, 1.321, 19.811], [0.088, 5.091, 14.002], [0.35, 0.784, 21.293], [9.245, 6.798, 21.928], [9.236, 9.368, 22.608], [2.434, 7.83, 20.107], [8.13, 6.531, 13.79], [6.932, 1.462, 17.492], [0.561, 2.033, 15.385], [5.166, 10.437, 13.777], [8.698, 3.998, 12.33], [3.477, 8.812, 13.24], [8.412, 4.003, 15.822], [7.716, 6.571, 16.742], [7.613, 2.452, 14.017], [1.003, 7.731, 16.954], [0.369, 5.879, 20.232], [7.176, 5.391, 18.247], [0.085, 9.67, 12.864], [9.131, 5.914, 15.388], [7.657, 8.929, 14.877], [5.486, 10.094, 16.06], [8.86, 4.226, 18.537], [3.084, 5.761, 13.535], [4.266, 7.226, 14.02], [2.123, 3.057, 14.891], [2.086, 4.994, 15.046], [5.736, 1.932, 15.157]]}, "run_times": ["melt and quench of 2 cells with the learned potential PET-MAD, 64 runs (166 atoms): 2,030 to 5,473 s each on 4 vCPUs (AMD EPYC, Intel Xeon).", "r²SCAN relaxation, 126 runs (166 atoms): 122 to 878 s each on 16 vCPUs (AMD EPYC, Intel Xeon).", "HSE06 single point, 4 runs (166 atoms): 543 to 712 s each on 16 vCPUs (AMD EPYC, Intel Xeon)."]}